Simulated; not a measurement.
{"formula": "La3Ni2Sn3", "space_group": "Cmcm", "property": "plasma frequency and Fermi velocity", "method": {"name": "r²SCAN", "program": "The DFT code and BoltzTraP2 26.3.1", "known_error": "In our tests on 28 metals, its plasma frequencies missed the measured ones by 13% in the median and were mostly too high, most of all in the magnets Fe and FeSn, at 1.7 and 2.6 times the measured."}, "notes": ["BoltzTraP2 interpolated the bands from 620 irreducible k-points. The sums over the Fermi surface are at 300 K, without spin–orbit coupling. The plasma frequency is Drude's, unscreened. All electrons are taken to have one mean free path λ, which isn't calculated. Correlations that make electrons heavier are left out."], "structure": {"cell": {"a": 4.576, "b": 11.301, "c": 15.57}, "sites": [["La", "4c", 0, 0.1323, 0.25], ["La", "8f", 0, 0.4165, 0.1082], ["Ni", "8f", 0, 0.2971, 0.6023], ["Sn", "4c", 0, 0.8309, 0.25], ["Sn", "8f", 0, 0.1357, 0.0368]], "relaxed_in": "r²SCAN", "starting_structure": "a calculated one from the Alexandria database"}, "values": {"plasma_frequency_eV": 2.29, "rms_fermi_velocity_1e5_m_per_s": 3.55, "resistivity_times_mean_free_path_1e-16_ohm_m2": 35.2, "lowest_plasma_frequency_eV": 1.89, "highest_plasma_frequency_eV": 2.74, "resistivity_times_mean_free_path_along_best_axis_1e-16_ohm_m2": 25.4, "resistivity_times_mean_free_path_along_worst_axis_1e-16_ohm_m2": 49.7}, "ground_state": {"method": "r²SCAN", "program": "dft", "energy_above_hull_meV_per_atom": 19, "magnetic_order": "none"}, "notes_on_the_results": {"notes": ["The plasma frequency is 2.74 eV along a, 2.13 along b and 1.89 along c, with a root mean square of 2.29. On their own k-mesh, these sums have 0.40 states per eV and atom at the Fermi level.", "The resistivity times λ is 25.4 × 10⁻¹⁶ Ω m² along a, 39.0 along b and 49.7 along c, with a harmonic mean of 35.2."]}, "run_times": {"this_property": ["r²SCAN single point with band energies, 7 runs (16 atoms, 120 k-points): from 21 s (bands at 50 k-points) to 1.9 min (bands at 320 k-points) on 16 vCPUs (AMD EPYC), summing to 7.9 min.", "BoltzTraP2, band interpolation and Boltzmann transport, 4 runs (16 atoms, 10 bands): from 3 s (50 irreducible k-points) to 6 s (620 irreducible k-points) on 4 vCPUs (Intel Xeon), summing to 15 s.", "Together these used 2.1 vCPU-hours."]}}